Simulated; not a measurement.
{"formula": "Sr2Au3Zn4Sn", "space_group": "P-4m2", "property": "optical response and colour of a metal", "method": {"name": "r²SCAN", "program": "dft", "known_error": "In our tests on 21 metals, its reflectance near 633 nm missed the measured one by 4 percentage points in the median, but by 19 to 28 in copper, TiN and AuAl₂, and in an earlier test by 38 in VN."}, "notes": ["The spectrum is that of independent particles, without local fields or spin–orbit coupling. The free electrons' damping isn't calculated, but taken as 0.1 eV. The transitions between bands are smeared by 0.1 eV, and their lifetimes, which would smooth peaks and dips, are left out.", "A reflectance is a flat surface's at normal incidence, and the colour is that of its mirror reflection in daylight. They and ε are means over polarisations. The film is free-standing and has that mean ε, and the sunlight is AM1.5G. The sphere is far smaller than the wavelength, and a value for a range is a mean over photon energy. The dip is the lowest clear local minimum from 390 to 750 nm, and its place is only rough.", "r²SCAN puts the filled d bands of Au too high, so any transitions from them begin too low, in a true metal by some tenths of an eV.", "The lowest plasmon is taken as the first energy at which ε₁ rises through zero with an ε₂ under 2, or under 5 if that zero is sharp. The strongest peak of energy loss can lie far higher. Over 8 eV ε₁ often grazes zero, so the plasmon can be many eV wide, and another zero could have counted. Its energy hasn't been tested against measurement."], "structure": {"cell": {"a": 4.422, "c": 11.077}, "sites": [["Sr", "2g", 0, 0.5, 0.2555], ["Au", "1a", 0, 0, 0], ["Au", "2g", 0, 0.5, 0.6268], ["Zn", "1c", 0.5, 0.5, 0.5], ["Zn", "1d", 0, 0, 0.5], ["Zn", "2g", 0, 0.5, 0.858], ["Sn", "1b", 0.5, 0.5, 0]], "relaxed_in": "r²SCAN", "starting_structure": "a calculated one from the Alexandria database"}, "values": {"unscreened_plasma_energy_of_free_electrons_eV": 4.76, "least_unscreened_plasma_energy_over_polarisations_eV": 2.4, "polarisation_of_plasmon_and_onset": "across c", "lowest_plasmon_eV": 10.98, "interband_onset_eV": null, "reflectance_percent": {"450 nm": 68, "550 nm": 71, "633 nm": 67, "650 nm": 67}, "permittivity_at_633_nm": {"ε1": -12, "ε2": 22}, "dip_in_reflectance": {"wavelength_nm": 700, "reflectance_percent": 63}, "interband_ε2": {"0.5 eV": 68, "0.75 eV": 36, "1 eV": 28, "1.25 eV": 27, "1.5 eV": 28, "2 eV": 21, "3 eV": 5.4, "5 eV": 5.5}, "plasmonic_quality_−ε1/ε2_at_633_nm": 0.54, "colour_CIELAB": {"L*": 87, "a*": -3, "b*": 1, "C*": 3}, "sunlight_absorbed_by_an_opaque_piece_percent": 30, "daylight_through_a_10_nm_film_percent": 23, "width_of_hyperbolic_range_eV": 0.0, "absorption_of_a_small_sphere_in_water_um2_per_um3": {"400 to 700 nm": 21, "700 to 1350 nm": 4.7}, "mean_interband_ε2_from_800_to_2500_nm": 33}, "ground_state": {"method": "r²SCAN", "program": "dft", "energy_above_hull_meV_per_atom": 34, "magnetic_order": "none"}, "notes_on_the_results": {"notes": ["The free electrons' plasma energy is 4.76 eV (5.6 across c and 2.4 along c). The plasmon is given for light polarised across c, where the crystal conducts best. With the transitions between bands, the lowest plasmon lies at 10.98 eV, where that polarisation's ε₁ rises through zero and ε₂, with the free electrons' part, is 1.3.", "For light polarised across c, the ε₂ of the transitions between bands is already over 1 at 0.3 eV, the lowest energy that is looked at, so no onset is given. A clear window, in which it stays under 1 just above the plasmon, is looked for only where the plasmon lies under 5 eV.", "The absorption of a small sphere of it in water has no strong, clear peak between 0.5 and 5 eV, but rises to 81 μm² per μm³ by 5 eV. The sphere's plasmon needs ε₁ near −3.5 and a small ε₂.", "From 0.62 eV to 1.31 eV, ε₁ is negative for one polarisation and positive for another, and that is the widest of several such stretches. But to count as hyperbolic it has to be larger in size than ε₂ in both, and no such range is 0.05 eV wide. Within that stretch it comes nearest at 1.04 eV, where ε is −33 + 21i across c and 14 + 47i along c."]}, "run_times": {"this_property": ["r²SCAN single point with independent-particle optics (10 atoms, 294 k-points, 147-point k-mesh for the optics, 146 bands, k·p interpolation between the k-points): 98 s on 4 vCPUs (AMD EPYC)."]}}